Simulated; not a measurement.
{"formula": "CsYSiS4", "space_group": "P2_1", "property": "Bader charges", "method": {"name": "r²SCAN+rVV10, with Bader's analysis of the density", "program": "our DFT code", "known_error": "In our tests on over 100 crystals, our DFT code's and VASP's mean charges of an element differed by 0.01 e in the median, and by about 0.3 e at most, in perchlorates, where our DFT code's match a calculation with all the electrons."}, "notes": ["A Bader charge is not an oxidation state: in a salt it's usually smaller, and in an alloy it also counts how the atoms share the space.", "Our own script averages the atoms' charges, and gives any maximum of the density on a bond between two like atoms of a non-metal or metalloid to those atoms.", "The remaining notes are on the crystal's structure and ground state.", "The gap in r²SCAN+rVV10 is typically 20 to 30% too narrow, by our tests."], "structure": {"cell": {"a": 6.327, "b": 6.669, "c": 9.316, "beta": 109.39}, "sites": [["Cs", "2a", 0.23, 0, 0.4369], ["Y", "2a", 0.2696, 0.9752, 0.9552], ["Si", "2a", 0.2909, 0.5126, 0.1657], ["S", "2a", 0.0789, 0.5658, 0.9394], ["S", "2a", 0.098, 0.507, 0.3106], ["S", "2a", 0.4663, 0.246, 0.7932], ["S", "2a", 0.4895, 0.2483, 0.1895]], "relaxed_in": "r²SCAN+rVV10", "starting_structure": "a calculated one from the Open Quantum Materials Database"}, "values": {"mean_charges_e": {"Cs": 0.84, "Y": 2.06, "Si": 2.71, "S": -1.4}, "mean_basin_volumes_Å3": {"Cs": 38.0, "Y": 14.7, "Si": 5.4, "S": 31.8}}, "ground_state": {"method": "r²SCAN+rVV10", "program": "our DFT code", "energy_above_hull_meV_per_atom": 0, "magnetic_order": "none"}, "run_times": {"this_property": ["Our DFT code, r²SCAN+rVV10 single point with Bader charges (14 atoms, 120 k-points): 23 s on 16 vCPUs (Intel Xeon)."]}}